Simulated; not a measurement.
{"formula": "Y8CP3Se4", "space_group": "R-3m", "property": "electric field gradients and quadrupole couplings", "method": {"name": "r²SCAN", "program": "dft", "known_error": "In our tests on 74 crystals, 83 quadrupole couplings of various elements lay typically 10% from the measured ones, and within 25% four times in five, though small ones can be far off."}, "notes": ["The gradients are for atoms at rest. Vzz is the tensor's principal value of largest size. A site's number counts its element's sites in the structure's order."], "caution": "Some of these results are doubtful; see the notes after them.", "structure": {"cell": {"a": 7.946, "c": 19.908}, "sites": [["Y", "6c", 0, 0, 0.2566], ["Y", "18h", 0.1568, 0.8432, 0.0728], ["C", "3a", 0, 0, 0], ["P", "9e", 0.5, 0, 0], ["Se", "3b", 0, 0, 0.5], ["Se", "9d", 0.5, 0, 0.5]], "relaxed_in": "r²SCAN", "starting_structure": "a calculated one from the Alexandria database"}, "values": {"sites": {"Y1": {"Vzz_1e21_V_per_m2": 0.66, "asymmetry": 0.0}, "Y2": {"Vzz_1e21_V_per_m2": -0.94, "asymmetry": 0.5}, "C": {"Vzz_1e21_V_per_m2": 0.18, "asymmetry": 0.0, "Vzz_axis": "along c"}, "P": {"Vzz_1e21_V_per_m2": -0.41, "asymmetry": 0.71}, "Se1": {"Vzz_1e21_V_per_m2": 0.44, "asymmetry": 0.0}, "Se2": {"Vzz_1e21_V_per_m2": -2.35, "asymmetry": 0.56}}}, "ground_state": {"method": "r²SCAN", "program": "dft", "energy_above_hull_meV_per_atom": 10, "magnetic_order": "none"}, "notes_on_the_results": {"notes": ["At C, a coarser mesh of k-points changes the gradient by 6%.", "By Löwdin's projections, C's p orbital along the axis of Vzz holds 1.17 electrons, and the two across it 1.17 each on average. These counts move charge from anions to cations, so they compare only between sites with like neighbours, and to about 0.03 electron. In our tests an imbalance of under 0.2 electron followed the gradient poorly.", "At Y1, Y2, P, Se1 and Se2, a coarser mesh of k-points may change the gradient by up to a quarter, or by 0.04 × 10²¹ V/m² where it is small."]}, "run_times": {"this_property": ["r²SCAN single point with electric field gradients, 2 runs (16 atoms): 12 s (320 k-points) and 16 s (8×8×8 k-mesh) on 16 vCPUs (AMD EPYC).", "r²SCAN single point (16 atoms, 700 k-points): 29 s on 16 vCPUs (Intel Xeon).", "Together these used 15 vCPU-minutes."]}}